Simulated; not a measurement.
{"formula": "Pb4V2O4(Se2O5)(SeO3)4", "space_group": "Fdd2", "property": "relaxed structure and ground state", "method": {"name": "MS2", "program": "VASP 6.6.1", "in_general": "The crystal is relaxed with density functional theory in VASP, a plane-wave PAW code, using MS2, a meta-GGA functional, with spin. DFT starts from a learned potential's guess (PET-MAD or PET-OMat) where that lies near the starting structure, and from the starting structure too where the guess goes far. A few collinear magnetic orders are tried wherever a moment survives, and the relaxation keeps the starting symmetry unless such an order lowers it. All this is at 0 K, for perfectly ordered crystals, without zero-point energy, spin–orbit coupling, a Hubbard U or long-range dispersion forces. VASP gives the energies, forces and stresses, and our own optimiser moves the atoms and the cell, with the stress corrected for the finite cutoff. In our tests, runs on one structure settled in states up to 0.17 eV per atom apart, and volumes were up to 8% too small.", "caveats": ["Spin–orbit coupling, which is left out, may narrow this gap. In our tests on 186 insulators with lead, pooled over methods from PBE and r²SCAN to hybrids and G₀W₀, it took 0.3 eV off the gap in the median, and up to 1.4."]}, "structure": {"cell": {"a": 12.273, "b": 25.111, "c": 13.122}, "sites": [["Pb", "16b", 0.1031, 0.211, 0], ["Pb", "16b", 0.1178, 0.1295, 0.7184], ["V", "16b", 0.1093, 0.1323, 0.256], ["Se", "16b", 0.0974, 0.0607, 0.9576], ["Se", "16b", 0.1075, 0.4492, 0.7247], ["Se", "16b", 0.1196, 0.028, 0.5101], ["O", "8a", 0, 0, 0.4455], ["O", "16b", 0.0149, 0.4262, 0.5337], ["O", "16b", 0.0301, 0.4032, 0.7919], ["O", "16b", 0.0443, 0.2088, 0.5613], ["O", "16b", 0.0453, 0.058, 0.8374], ["O", "16b", 0.0608, 0.0546, 0.615], ["O", "16b", 0.063, 0.1667, 0.1593], ["O", "16b", 0.0689, 0.2232, 0.8052], ["O", "16b", 0.0708, 0.1565, 0.3941], ["O", "16b", 0.0751, 0.3292, 0.4644], ["O", "16b", 0.0858, 0.3707, 0.2017]], "relaxed_in": "MS2", "starting_structure": "a measured one from the Crystallography Open Database", "before_relaxation": {"space_group": "Fdd2", "cell": {"a": 12.215, "b": 25.029, "c": 13.015}, "sites": [["Pb", "16b", 0.1076, 0.2117, 0], ["Pb", "16b", 0.1216, 0.1295, 0.722], ["V", "16b", 0.1074, 0.1321, 0.2568], ["Se", "16b", 0.0979, 0.0598, 0.9608], ["Se", "16b", 0.1096, 0.4501, 0.7256], ["Se", "16b", 0.118, 0.0287, 0.5089], ["O", "8a", 0, 0, 0.4459], ["O", "16b", 0.0154, 0.427, 0.5333], ["O", "16b", 0.0303, 0.4059, 0.7921], ["O", "16b", 0.0435, 0.2107, 0.5601], ["O", "16b", 0.0477, 0.0562, 0.8403], ["O", "16b", 0.0582, 0.0557, 0.6135], ["O", "16b", 0.0593, 0.1678, 0.1602], ["O", "16b", 0.0693, 0.2258, 0.8046], ["O", "16b", 0.0697, 0.1571, 0.3961], ["O", "16b", 0.0772, 0.3317, 0.4604], ["O", "16b", 0.0874, 0.3697, 0.2046]]}}, "values": {"volume_Å3_per_atom": 15.32, "density_g_per_cm3": 5.72, "formation_energy_eV_per_atom": -1.272, "band_gap_eV": 2.57, "least_direct_gap_eV": 2.57, "magnetic_order": "none"}, "measured": ["Measured at an unlisted temperature: a = 12.215 Å, b = 25.029 Å and c = 13.015 Å (Yeon et al., Inorganic Chemistry, 2011; COD 4327891). The relaxed volume is 1.6% larger. In the measured cell, the relaxed fractional coordinates put every atom within 0.09 Å of its measured place."], "notes_on_the_results": {"notes": ["Relaxed Pb₄V₂O₄(Se₂O₅)(SeO₃)₄: space group Fdd2, 66 atoms in the primitive cell, 15.32 Å³ per atom, 5.72 g/cm³", "Neighbours: Pb1 has 7 O at 2.42 to 2.97 Å [2 more O at 3.13 Å]. Pb2 has 7 O at 2.42 to 3.01 Å [1 more O at 3.12 Å]. V has 5 O (2 at 1.64 to 1.65 and 3 at 1.93 to 1.99 Å, the nearest two 110° apart). Se1, Se2 and Se3 have 3 O at 1.67 to 1.84 Å [SeO₃ trigonal pyramid]. O1 has 2 Se at 1.84 Å (125° apart). O2 has 1 Se at 1.73 Å and 1 V at 1.93 Å (Se–O–V 129°). O3 and O9 have 1 Se at 1.74 Å, 1 V at 1.97 to 1.99 Å (Se–O–V 129 to 130°) and 1 Pb at 2.70 to 2.82 Å. O4 has 1 Se at 1.67 Å and 2 Pb at 2.82 and 3.01 Å. O5 has 1 Se at 1.70 Å and 3 Pb (1 at 2.54, 1 at 2.67 and 1 at 2.97 Å). O6 has 1 Se at 1.69 Å and 1 Pb at 2.42 Å (Se–O–Pb 130°). O7 and O10 have 1 V at 1.64 to 1.65 Å and 1 Pb at 2.42 to 2.45 Å (V–O–Pb 135 to 147°). O8 and O11 have 1 Se at 1.68 to 1.72 Å and 2 Pb at 2.47 to 2.68 Å. The shortest Pb–V distance is 3.80 Å and Pb–Pb 3.99 Å.", "DFT ends in this structure both from the starting structure and from a learned potential's guess.", "Formation energy: −1.272 eV per atom, from fcc Pb (space group Fm-3m), bcc V (space group Im-3m), trigonal Se (space group P3_121) and O₂ molecules.", "Magnetism: no moments survive from a start with parallel spins.", "Band gap (MS2): 2.57 eV, direct, at Γ. The conduction bands are as low at a point near k = (0.6, 0, 0), to within 0.01 eV. Spin–orbit coupling, which is left out, may narrow this gap. In our tests on 186 insulators with lead, pooled over methods from PBE and r²SCAN to hybrids and G₀W₀, it took 0.3 eV off the gap in the median, and up to 1.4. Here k is in the reciprocal axes of the conventional cell."]}, "run_times": {"this_calculation": ["The learned potential PET-OMat, first guess at the structure, which DFT may not use (66 atoms): 19 s on 4 vCPUs (Intel Xeon).", "VASP, MS2 single point, 3 runs (66 atoms): from 19 min to 60 min (both of those: 9 k-points, spin-polarised, light settings) on 16 vCPUs (AMD EPYC), summing to 2.2 h.", "The learned potential PET-OMat, finite-difference Hessian to precondition DFT's relaxation, 2 runs (66 atoms): 19 s each on 4 vCPUs (Intel Xeon).", "VASP, MS2 relaxation, 2 runs (66 atoms, 9 k-points): 58 min (7 steps) and 96 min (8 steps) on 32 vCPUs.", "VASP, MS2 single point with band energies (66 atoms, 9 k-points, bands at 69 k-points): 3.1 h on 16 vCPUs (AMD EPYC).", "Together these used 167 vCPU-hours."]}}